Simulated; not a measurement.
{"formula": "BaGa2GeS6", "space_group": "P1", "property": "lattice thermal conductivity", "of": {"temperature_K": 300}, "method": {"name": "the phonons' Boltzmann equation with three-phonon, four-phonon and isotope scattering, and wave-like tunnelling between branches, on forces from r²SCAN", "program": "The DFT code, phono3py 4.13 and FourPhonon 1.3, with our own scripts for the force constants", "known_error": "In our test of r²SCAN near 300 K on 44 crystals that are bonded in three dimensions, it lay typically 13% above single crystals' measured values and 50% above polycrystals', and one in ten was off by a factor of 2."}, "notes": ["The crystal is taken as perfectly ordered, and any mixing of its elements on one kind of site, as in a solid solution, would usually lower the conductivity, and greatly if their masses differ widely.", "The conductivity is a mean over directions, for the perfect lattice as it is at 0 K, whether or not that survives to this temperature.", "The force constants were fitted to the forces in 296 randomly displaced supercells, with Born charges found by perturbation theory with r²SCAN.", "The strongest bonds set the cubic forces' share, which says little of a loosely held atom.", "The carriers' medians are weighted by the heat that each mode carries, and that of the free path needn't be the product of the other two. These medians follow whichever modes still carry the heat, so more scattering can raise them.", "Branches are counted from the lowest at each wavevector.", "The phonons' mesh has 1,089 wavevectors, and a listed mode's share of the heat is that of all its equivalent wavevectors together. The modes nearest Γ also stand for the longer waves that the mesh misses, so their shares, and those of the lowest frequencies, depend on the mesh.", "Tunnelling between branches is in the conductivity, and is left out of the shares of the heat and of the medians.", "Wavevectors q are in the reciprocal axes of the conventional cell.", "The remaining notes are on the crystal's structure and ground state.", "The gap in r²SCAN is typically 20 to 30% too narrow, by our tests."], "structure": {"cell": {"a": 6.245, "b": 6.287, "c": 6.389, "alpha": 99.55, "beta": 102.36, "gamma": 99.21}, "sites": [["Ba", "1a", 0, 0, 0], ["Ga", "1a", 0.2026, 0.4759, 0.5876], ["Ga", "1a", 0.4652, 0.6126, 0.174], ["Ge", "1a", 0.6181, 0.1887, 0.4479], ["S", "1a", 0.1296, 0.5603, 0.2535], ["S", "1a", 0.2946, 0.1356, 0.5388], ["S", "1a", 0.4277, 0.7439, 0.8619], ["S", "1a", 0.5659, 0.2763, 0.1216], ["S", "1a", 0.748, 0.8777, 0.4159], ["S", "1a", 0.8837, 0.4138, 0.7164]], "relaxed_in": "r²SCAN", "starting_structure": "a calculated one from the Materials Project"}, "values": {"conductivity_W_per_m_K": 0.94, "conductivity_by_axis_W_per_m_K": {"a": 0.93, "b": 0.95, "c": 0.9}, "principal_conductivities_W_per_m_K": [0.88, 0.89, 1.1], "isotopically_pure_conductivity_W_per_m_K": 0.96, "conductivity_in_100_nm_grains_W_per_m_K": 0.77, "conductivity_by_axis_within_one_100_nm_grain_W_per_m_K": {"a": 0.75, "b": 0.78, "c": 0.72}, "frequency_below_which_heat_is_carried_in_100_nm_grains_cm-1": {"50%": 39, "90%": 167}, "percent_of_heat_by_the_lowest_three_branches_in_100_nm_grains": 64, "lattice_thermal_diffusivity_mm2_per_s": 0.6, "isochoric_heat_capacity_MJ_per_m3_K": 1.57, "heat_carriers": {"median_free_path_nm": 18, "median_speed_km_per_s": 1.9, "median_lifetime_ps": 7.2, "percent_of_heat_capacity_that_carries_half_the_heat": 0.59}, "frequency_below_which_heat_is_carried_cm-1": {"50%": 33, "90%": 147}, "percent_of_heat_by_frequency_cm-1": {"0 to 50": 70, "50 to 100": 14, "100 to 150": 6, "150 to 200": 4, "200 to 250": 0, "250 to 300": 0, "300 to 350": 2, "over 350": 4}, "percent_of_heat_by_branch": {"1": 24, "2": 23, "3": 24, "4": 4, "5": 4, "6": 2, "7 to 30": 18}, "modes_that_carry_the_most_heat": [{"branch": 3, "at": "q = (0, 1/11, 0)", "equivalent_wavevectors": 2, "frequency_cm-1": 22, "speed_km_per_s": 4.2, "lifetime_ps": 23, "percent_of_heat": 2.7}, {"branch": 3, "at": "q = (0, 0, 1/9)", "equivalent_wavevectors": 2, "frequency_cm-1": 26, "speed_km_per_s": 4.0, "lifetime_ps": 18, "percent_of_heat": 2.4}, {"branch": 3, "at": "q = (1/11, 0, 0)", "equivalent_wavevectors": 2, "frequency_cm-1": 22, "speed_km_per_s": 4.2, "lifetime_ps": 19, "percent_of_heat": 2.3}, {"branch": 3, "at": "q = (1/11, 0, −1/9)", "equivalent_wavevectors": 2, "frequency_cm-1": 25, "speed_km_per_s": 3.5, "lifetime_ps": 23, "percent_of_heat": 2.2}, {"branch": 2, "at": "q = (1/11, −1/11, 0)", "equivalent_wavevectors": 2, "frequency_cm-1": 16, "speed_km_per_s": 2.7, "lifetime_ps": 35, "percent_of_heat": 1.7}, {"branch": 2, "at": "q = (0, 1/11, −1/9)", "equivalent_wavevectors": 2, "frequency_cm-1": 17, "speed_km_per_s": 2.7, "lifetime_ps": 28, "percent_of_heat": 1.5}, {"branch": 3, "at": "q = (0, 1/11, −1/9)", "equivalent_wavevectors": 2, "frequency_cm-1": 30, "speed_km_per_s": 4.0, "lifetime_ps": 12, "percent_of_heat": 1.4}, {"branch": 2, "at": "q = (1/11, 0, −1/9)", "equivalent_wavevectors": 2, "frequency_cm-1": 19, "speed_km_per_s": 2.8, "lifetime_ps": 23, "percent_of_heat": 1.3}], "heat_capacity_weighted_anharmonic_linewidth_percent_of_frequency": 2.5, "cubic_forces_at_classical_thermal_displacements_percent_of_harmonic": 17, "four_phonon_percent_of_heat_carrying_phonons_scattering": 14, "tunnelling_percent_of_conductivity": 14}, "measured": ["Measured on BaGa2GeS6 (R3): thermal conductivity 0.91 W/(m K) (in the basal plane, 298 K).", "Measured on BaGa2GeS6 (R3): thermal conductivity 1.1 W/(m K) (along c, 298 K)."], "ground_state": {"method": "r²SCAN", "program": "dft", "energy_above_hull_meV_per_atom": 0, "magnetic_order": "none"}, "notes_on_the_results": {"notes": ["The direction of the lowest principal value lies 22° from c.", "The conductivity would be 16% higher without four-phonon scattering, and unchanged in the relaxation-time approximation.", "Our own correction for the longest sound waves, which phono3py's mesh samples poorly, gives 12% of the conductivity.", "The grains' walls are taken to scatter every phonon. The conductivity in grains includes 0.13 W/(m K) of tunnelling, which was calculated again with the walls' scattering added to the modes' widths. The values by axis within one grain include tunnelling.", "Tunnelling isn't calculated again for the mean values without four-phonon scattering and with one isotope of each element, but is held at 0.13 W/(m K).", "By the fitted force constants, the lowest optical mode at Γ is 53 cm⁻¹, moving the atoms mostly along b, with 74% of its kinetic energy on Ba and 11% on S; and the lowest mode of the waves that double the cell, at q = (0, 0, 1/2), is 31 cm⁻¹, moving the atoms mostly along a, with 50% of its kinetic energy on Ba, 24% on S, 16% on Ga and 11% on Ge. Under 40 cm⁻¹ the fit can be off by tens of cm⁻¹, and can hide a weak instability. A mode can be low because its atoms are heavy, so these shares needn't show which atom is held most loosely.", "A separate calculation of its harmonic spectrum, by frozen waves, found no imaginary mode at its own wavevectors."]}, "run_times": {"this_property": ["Drawing of randomly displaced supercells: 2 s on 4 vCPUs (Intel Xeon).", "r²SCAN single point, 182 runs: from 6 s (40 atoms, 2×2×2 k-mesh) to 17 s (50 atoms, 12 k-points) on 16 vCPUs, summing to 29 min.", "r²SCAN single point, 118 runs: from 13 s (30 atoms, 2×2×2 k-mesh) to 34 s (30 atoms, 12 k-points) on 4 vCPUs, summing to 41 min.", "r²SCAN DFPT permittivity and Born charges with their ground state (10 atoms, 48 k-points, further k-points of its own for the field's response): 15 s on 16 vCPUs (AMD EPYC).", "phono3py and FourPhonon, phonon Boltzmann transport with three-phonon scattering and randomly sampled four-phonon processes, after a fit of force constants to given forces (10 atoms, 1,089 three-phonon q-points): 18 min on 16 vCPUs (AMD EPYC).", "Together these used 15 vCPU-hours."]}}